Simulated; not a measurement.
{"formula": "BaSrPbMn2Al9O20", "space_group": "P1", "property": "magnetic ground state among collinear orders", "method": {"name": "r²SCAN+U (U = 1.7 eV on Mn)", "program": "dft", "known_error": "On oxides and halides with a U in our tests, it told rightly whether a magnet has a net moment or is an antiferromagnet in 158 of 184, missed measured ordered moments by 0.3 μB on average, and gave an order to 10 of 11 that really have none. Its competing phases and elements may have used any of our builds. Put on one zero, their energies agreed within 0.13 meV per atom in nine of ten, but about one magnetic run in fifty ended in another state."}, "notes": ["The moments are spins alone, and a site's is that within a sphere whose radius is about 0.4 of its atom's shortest bond.", "A label such as Mn1 counts that element's sites, in the structure's order.", "The values with spin–orbit coupling rest on a further run, with no atom moved and the spins started along c. All the others leave it out.", "In our tests on oxides, the gap in r²SCAN with a U missed measured ones by 0.5 eV on average, and was about as often too wide as too narrow."], "caution": "Some of these results are doubtful; see the notes after them.", "values": {"magnetic_order": "antiferromagnetic", "kind_of_order_is_decided_in_this_method": true, "net_moment_μB_per_formula_unit": 0.0, "site_moments_μB": {"Mn1": [3.36, -3.36], "Mn2": [2.59, -2.59], "O7": [0.05, -0.05], "O18": [0.06, -0.06]}, "with_spin_orbit": {"sizes_of_spin_moments_μB": {"Mn": {"from": 2.59, "to": 3.36}}}, "without_it_on_the_same_k_points": {"sizes_of_spin_moments_μB": {"Mn": {"from": 2.59, "to": 3.36}}}, "list_of_orders": [{"order": "the ground state's order (spins opposed in all of the Mn1–Mn2 pairs at 2.90 Å, none at 3.00 Å, none at 8.38 Å and all at 8.49 Å)", "energy_meV_per_magnetic_atom": -12.7}, {"order": "spins opposed in all of the Mn1–Mn2 pairs at 2.90 Å, none at 3.00 Å, none at 8.38 Å and none at 8.49 Å", "energy_meV_per_magnetic_atom": -12.7}, {"order": "spins opposed in all of the Mn1–Mn2 pairs at 2.90 Å, none at 3.00 Å, all at 8.38 Å and all at 8.49 Å", "energy_meV_per_magnetic_atom": -12.7}, {"order": "spins opposed in all of the Mn1–Mn2 pairs at 2.90 Å, none at 3.00 Å, all at 8.38 Å and none at 8.49 Å", "energy_meV_per_magnetic_atom": -12.7}, {"order": "parallel spins", "energy_meV_per_magnetic_atom": 0}]}, "structure": {"cell": {"a": 4.97, "b": 9.568, "c": 9.683, "alpha": 99.96, "beta": 104.42, "gamma": 104.9}, "sites": [["Ba", "1a", -0.0006, -0.0007, 0.0002], ["Sr", "1a", 0.0079, 0.2889, 0.7291], ["Pb", "1a", 0.9528, 0.7255, 0.2776], ["Mn", "1a", 0.1377, 0.6416, 0.6344], ["Mn", "1a", 0.4896, 0.5023, 0.4957], ["Al", "1a", 0.2467, 0.1566, 0.4288], ["Al", "1a", 0.3224, 0.4268, 0.156], ["Al", "1a", 0.3565, 0.7177, 0.017], ["Al", "1a", 0.375, 0.0196, 0.714], ["Al", "1a", 0.6172, 0.9966, 0.2889], ["Al", "1a", 0.6561, 0.2892, 0.9919], ["Al", "1a", 0.6882, 0.5778, 0.8515], ["Al", "1a", 0.744, 0.8596, 0.5744], ["Al", "1a", 0.8521, 0.3668, 0.362], ["O", "1a", 0.0231, 0.3032, 0.009], ["O", "1a", 0.0922, 0.8425, 0.6616], ["O", "1a", 0.1609, 0.4404, 0.5622], ["O", "1a", 0.1924, 0.4472, 0.3107], ["O", "1a", 0.2593, 0.1308, 0.6033], ["O", "1a", 0.2843, 0.0174, 0.2992], ["O", "1a", 0.4178, 0.6666, 0.8463], ["O", "1a", 0.4391, 0.1057, 0.8982], ["O", "1a", 0.448, 0.6966, 0.5488], ["O", "1a", 0.465, 0.6033, 0.1283], ["O", "1a", 0.5507, 0.3143, 0.4514], ["O", "1a", 0.5576, 0.4001, 0.876], ["O", "1a", 0.5693, 0.9019, 0.1095], ["O", "1a", 0.5974, 0.3347, 0.1674], ["O", "1a", 0.7108, 0.0049, 0.6985], ["O", "1a", 0.7371, 0.884, 0.3997], ["O", "1a", 0.7874, 0.5528, 0.6852], ["O", "1a", 0.7904, 0.5584, 0.4143], ["O", "1a", 0.8967, 0.1748, 0.3444], ["O", "1a", 0.9915, 0.7048, 0.99]], "relaxed_in": "r²SCAN+U (U = 1.7 eV on Mn)", "starting_structure": "a calculated one from the Materials Project"}, "ground_state": {"method": "r²SCAN+U", "program": "dft", "energy_above_hull_meV_per_atom": 3}, "notes_on_the_results": {"notes": ["By their coarse meshes of k-points, the list's energies can be several meV off.", "Spins are opposed in all of the Mn1–Mn2 pairs at 2.90 Å and in none at 3.00 Å. The spins form (1 −1 0) layers 2.4 Å apart, two up and two down.", "This is the lowest state found from 16 collinear starts. The list's distances and energies, per Mn, are from rougher runs with fewer k-points, on the structure relaxed from parallel spins. With the two compared states relaxed and with the full k-points, this state lies 13.1 meV per Mn below parallel spins. The list leaves out further states, from −4.1 up.", "The electrons with a U may settle in several states, and this is the lowest that a search found in this cell."]}}